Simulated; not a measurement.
{"formula": "Y3BiS6", "space_group": "R-3", "property": "effective masses", "method": {"name": "r²SCAN+rVV10 without spin–orbit coupling or phonons, as the bare bands' conductivity masses, averaged over each edge's carriers at 300 K", "program": "The DFT code and BoltzTraP2 26.3.1", "known_error": "Without spin–orbit coupling, masses in compounds of Tl, Pb, Bi, Po or At can be far off, and in our tests on two lead chalcogenides were about four times the measured ones or more."}, "notes": ["A carrier's mass is the harmonic mean over directions.", "The distance to the next band is the least at one k-point, among the states within 0.1 eV of the edge.", "Spin–orbit coupling on its heavy atoms can change the masses markedly.", "Coordinates of k are in the reciprocal axes of the conventional cell.", "The remaining notes are on the crystal's structure and ground state.", "Without spin–orbit coupling, the gap in r²SCAN+rVV10 of a compound of Pb, Bi or Po can be far wider than the real one, as it is in PbTe and Bi₂Te₃.", "With spin–orbit coupling a gap in r²SCAN+rVV10 is usually too narrow, so it needn't be nearer the real one than the gap without."], "structure": {"cell": {"a": 11.461, "c": 13.767}, "sites": [["Y", "18f", 0.0485, 0.2691, 0.2053], ["Bi", "3a", 0, 0, 0], ["Bi", "3b", 0, 0, 0.5], ["S", "18f", 0.0175, 0.2175, 0.3984], ["S", "18f", 0.0308, 0.1927, 0.8688]], "relaxed_in": "r²SCAN+rVV10", "starting_structure": "a calculated one from the Alexandria database"}, "values": {"electron_mass_mₑ": 0.96, "electron_masses_by_direction_mₑ": {"in the ab plane": 1.6, "along c": 0.54}, "electron_density_of_states_mass_mₑ": 0.98, "effective_density_of_conduction_states_at_300_K_per_cm3": 2.4e+19, "conduction_bottom_at": "Γ", "distance_to_the_next_conduction_band_eV": 0.02, "hole_mass_mₑ": 1.0, "hole_masses_by_direction_mₑ": {"in the ab plane": 1.3, "along c": 0.76}, "hole_density_of_states_mass_mₑ": 2.0, "effective_density_of_valence_states_at_300_K_per_cm3": 7e+19, "valence_top_at": "zone-boundary point k = (0.5, 0.5, 0)", "distance_to_the_next_valence_band_eV": 0.43}, "ground_state": {"method": "r²SCAN+rVV10", "program": "dft", "energy_above_hull_meV_per_atom": 66, "magnetic_order": "none"}, "notes_on_the_results": {"notes": ["The remaining notes are on the crystal's structure and ground state.", "Another structure of this formula, one from Alexandria in space group P2_1/m, lies 45 meV per atom below the crystal."]}, "run_times": {"this_property": ["r²SCAN+rVV10 single point with band energies, 6 runs (20 atoms, 3×3×3 k-mesh): from 9 s (bands at 20 k-points) to 42 s (bands at 320 k-points) on 16 vCPUs (AMD EPYC), summing to 2.6 min.", "BoltzTraP2, band interpolation and Boltzmann transport (20 atoms, 6 bands, 538 irreducible k-points): 13 s on 4 vCPUs (AMD EPYC).", "Together these used 42 vCPU-minutes."]}}